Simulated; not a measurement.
{"formula": "TlHgAs3S6", "space_group": "P2_1/c", "property": "band gap", "method": {"name": "HSE06, without phonons or spin–orbit coupling, but for the values that name the coupling", "program": "dft", "known_error": "In our tests on 150 semiconductors to which it gave 1 to 4 eV, HSE06 missed the measured gap by 0.3 eV on average, and was up to about 1 eV too narrow in ionic ones."}, "notes": ["HSE06's band edges were sought on its k-mesh, at points where the ground state's bands lie at or near their edges, and where its own levels pointed to a narrower gap. So a place that symmetry doesn't fix is usually taken from those bands, and is only rough.", "The change that spin–orbit coupling makes to the gap is from HSE06 made self-consistent with it.", "In our tests on 16 gaps under 4 eV, HSE06 with the coupling was 0.2 eV narrower than measured on average, and it can be 1 eV narrower in an ionic crystal.", "Coordinates of k are in the reciprocal axes of the conventional cell."], "caution": "The crystal's structure or ground state is in some doubt; see the notes after the results.", "values": {"band_gap_eV": 2.39, "gap_type": "indirect", "valence_top_at": "zone-boundary point k = (0.5, 0, 0)", "conduction_bottom_at": "near k = (0.4, 0.01, −0.64)", "least_direct_gap_eV": 2.43, "least_direct_gap_at": "near k = (0.44, 0, −0.79)", "band_gap_with_spin_orbit_eV": 2.34, "least_direct_gap_with_spin_orbit_eV": 2.38}, "structure": {"cell": {"a": 6.103, "b": 11.759, "c": 17.183, "beta": 109.79}, "sites": [["Tl", "4e", 0.0689, 0.1157, 0.1912], ["Hg", "4e", 0.1805, 0.5986, 0.0973], ["As", "4e", 0.3123, 0.1661, 0.9176], ["As", "4e", 0.4061, 0.633, 0.931], ["As", "4e", 0.4477, 0.1308, 0.7466], ["S", "4e", 0.063, 0.6402, 0.9513], ["S", "4e", 0.2232, 0.6415, 0.7892], ["S", "4e", 0.2478, 0.1555, 0.3814], ["S", "4e", 0.3489, 0.636, 0.6169], ["S", "4e", 0.3698, 0.5565, 0.2419], ["S", "4e", 0.493, 0.1776, 0.0568]], "relaxed_in": "r²SCAN", "starting_structure": "a measured one from the Crystallography Open Database"}, "ground_state": {"method": "r²SCAN", "program": "dft", "energy_above_hull_meV_per_atom": 0, "band_gap_eV": 1.84, "band_gap_with_spin_orbit_eV": 1.8, "magnetic_order": "none"}, "notes_on_the_results": {"notes": ["At their nearest, the two edges' k-points lie 0.15 Å⁻¹ apart.", "The remaining notes are on the crystal's structure and ground state.", "Its volume ends 7% larger than in the measured structure from which it began, which is beyond the usual error."]}, "run_times": {"this_property": ["HSE06 single point with band energies, 2 runs (44 atoms, 4 k-points): 41 s (bands at 3 k-points) and 61 s (bands at 8 k-points) on 32 vCPUs (AMD EPYC).", "HSE06+SOC single point with band energies (44 atoms, 4 k-points, bands at 3 k-points): 6.0 min on 32 vCPUs (AMD EPYC).", "Together these used 4.1 vCPU-hours."]}}